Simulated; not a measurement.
{"formula": "Ba2AgIn3Ga4", "space_group": "P-4m2", "property": "Bader charges", "method": {"name": "r²SCAN, with Bader's analysis of the density", "program": "our DFT code", "known_error": "In our tests on over 100 crystals, our DFT code's and VASP's mean charges of an element differed by 0.01 e in the median, and by about 0.3 e at most, in perchlorates, where our DFT code's match a calculation with all the electrons."}, "notes": ["Sites are numbered by element in the order of the structure's list, and are given only where an element's atoms differ by 0.05 e or more.", "A Bader charge is not an oxidation state: in a salt it's usually smaller, and in an alloy it also counts how the atoms share the space.", "Our own script averages the atoms' charges, and gives any maximum of the density on a bond between two like atoms of a non-metal or metalloid to those atoms.", "Electrons between the atoms, as in an electride, count as an atom's unless the density has a maximum there."], "values": {"mean_charges_e": {"Ba": 1.24, "Ag": -0.46, "In": -0.21, "Ga": -0.35}, "charges_of_unlike_sites_e": {"In1": -0.06, "In2": -0.28}, "mean_basin_volumes_Å3": {"Ba": 27.9, "Ag": 25.0, "In": 26.7, "Ga": 23.5}}, "structure": {"cell": {"a": 4.728, "c": 11.402}, "sites": [["Ba", "2g", 0, 0.5, 0.2511], ["Ag", "1a", 0, 0, 0], ["In", "1b", 0.5, 0.5, 0], ["In", "2g", 0, 0.5, 0.6313], ["Ga", "1c", 0.5, 0.5, 0.5], ["Ga", "1d", 0, 0, 0.5], ["Ga", "2g", 0, 0.5, 0.873]], "relaxed_in": "r²SCAN", "starting_structure": "a calculated one from the Alexandria database"}, "ground_state": {"method": "r²SCAN", "program": "our DFT code", "energy_above_hull_meV_per_atom": 43, "magnetic_order": "none"}, "run_times": {"this_property": ["Our DFT code, r²SCAN single point with Bader charges (10 atoms, 384 k-points): 46 s on 4 vCPUs (AMD EPYC)."]}}